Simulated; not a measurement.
{"formula": "GdLu3S6", "space_group": "P2_1/m", "property": "electric field gradients and quadrupole couplings", "method": {"name": "r²SCAN", "program": "dft", "known_error": "In our tests on 74 crystals, none a known magnet or with a U, 83 quadrupole couplings lay typically 10% from the measured ones, but small ones can be far off, and in four salts with nearly degenerate d orbitals Fe's Mössbauer splittings were mostly 1.6 to 3 times too large."}, "notes": ["The gradients are for atoms at rest. Vzz is the tensor's principal value of largest size. A coupling is the size of eQVzz/h, for the isotope's tabulated quadrupole moment Q (Stone, IAEA, INDC(NDS)-0833, 2021). A site's number counts its element's sites in the structure's order.", "Spin–orbit coupling is left out, which can move the gradients at and beside Gd and Lu. In our tests it moved some heavy elements' by next to nothing, and Bi's in Bi₂Se₃ by over half.", "The gradient at Gd is less sure than the known error says: in our tests on three metals, Gd's was 0.4 to 1.6 times the measured one.", "The gradients are those of the magnetic state, whose order, uneven filling of the orbitals or slight distortion can give a site a gradient or an asymmetry that the structure's symmetry forbids. Where it makes a site's atoms differ, the largest is given. An NQR line leaves out the hyperfine field of that order, which would split it.", "The remaining notes are on the crystal's structure and ground state.", "The gap in r²SCAN is typically 20 to 30% too narrow, by our tests.", "r²SCAN can choose the wrong magnetic order, or give one to a crystal that really has none."], "caution": "Some of these results are doubtful; see the notes after them.", "structure": {"cell": {"a": 10.881, "b": 3.884, "c": 11.114, "beta": 109.04}, "sites": [["Gd", "2e", 0.0472, 0.25, 0.1941], ["Lu", "2e", 0.161, 0.25, 0.5859], ["Lu", "2e", 0.4383, 0.25, 0.333], ["Lu", "2e", 0.6815, 0.25, 0.0014], ["S", "2e", 0.1153, 0.25, 0.9635], ["S", "2e", 0.3948, 0.25, 0.5602], ["S", "2e", 0.4769, 0.25, 0.1126], ["S", "2e", 0.7379, 0.25, 0.7728], ["S", "2e", 0.8038, 0.25, 0.2507], ["S", "2e", 0.9188, 0.25, 0.5945]], "relaxed_in": "r²SCAN", "starting_structure": "a measured one from the Crystallography Open Database"}, "values": {"sites": {"Gd": {"Vzz_1e21_V_per_m2": -3.18, "asymmetry": 0.86, "isotope": "155Gd", "quadrupole_coupling_size_MHz": 97.7, "highest_NQR_line_MHz": 54.5}, "Lu1": {"Vzz_1e21_V_per_m2": 5.55, "asymmetry": 0.51, "isotope": "175Lu", "quadrupole_coupling_size_MHz": 469, "highest_NQR_line_MHz": 97.7}, "Lu2": {"Vzz_1e21_V_per_m2": -5.87, "asymmetry": 0.88, "isotope": "175Lu", "quadrupole_coupling_size_MHz": 495, "highest_NQR_line_MHz": 97.3}, "Lu3": {"Vzz_1e21_V_per_m2": -9.71, "asymmetry": 0.28, "isotope": "175Lu", "quadrupole_coupling_size_MHz": 820, "highest_NQR_line_MHz": 174}, "S1": {"Vzz_1e21_V_per_m2": -2.9, "asymmetry": 0.14, "Vzz_axis": "towards a neighbouring Gd", "isotope": "33S", "quadrupole_coupling_size_MHz": 4.86, "highest_NQR_line_MHz": 2.44}, "S2": {"Vzz_1e21_V_per_m2": -0.75, "asymmetry": 0.99, "isotope": "33S", "quadrupole_coupling_size_MHz": 1.27, "highest_NQR_line_MHz": 0.73}, "S3": {"Vzz_1e21_V_per_m2": 1.15, "asymmetry": 0.63, "Vzz_axis": "at 84° to its shortest bond (to Lu)", "isotope": "33S", "quadrupole_coupling_size_MHz": 1.94, "highest_NQR_line_MHz": 1.03}, "S4": {"Vzz_1e21_V_per_m2": -2.51, "asymmetry": 0.35, "Vzz_axis": "along c (towards a neighbouring Lu)", "isotope": "33S", "quadrupole_coupling_size_MHz": 4.22, "highest_NQR_line_MHz": 2.15}, "S5": {"Vzz_1e21_V_per_m2": 1.54, "asymmetry": 0.87, "Vzz_axis": "at 57° to its shortest bond (to Lu)", "isotope": "33S", "quadrupole_coupling_size_MHz": 2.59, "highest_NQR_line_MHz": 1.45}, "S6": {"Vzz_1e21_V_per_m2": -3.49, "asymmetry": 0.11, "Vzz_axis": "towards a neighbouring Lu", "isotope": "33S", "quadrupole_coupling_size_MHz": 5.86, "highest_NQR_line_MHz": 2.94}}}, "ground_state": {"method": "r²SCAN", "program": "dft", "energy_above_hull_meV_per_atom": 3, "magnetic_order": "ferromagnetic", "kind_of_order_is_decided_in_this_method": false}, "notes_on_the_results": {"notes": ["By Löwdin's projections, S1's p orbital along the axis of Vzz holds 1.62 electrons, and the two across it 1.57 each on average; S4's p orbital along the axis of Vzz holds 1.63 electrons, and the two across it 1.58 each on average; S6's p orbital along the axis of Vzz holds 1.63 electrons, and the two across it 1.57 each on average. These counts move charge from anions to cations, so they compare only between sites with like neighbours, and to about 0.03 electron. In our tests an imbalance of under 0.2 electron followed the gradient poorly.", "Where the asymmetry is near 1, Vzz's sign and axis say little.", "The remaining notes are on the crystal's structure and ground state.", "The magnetic order is undecided, since the lowest states are too close to rank with confidence.", "The gap depends on the order: in r²SCAN and on the same k-points, another state, with opposed spins and no net moment, has a gap that is 0.05 eV wider."]}, "run_times": {"this_property": ["r²SCAN single point with electric field gradients (20 atoms, 100 k-points, spin-polarised): 52 s on 16 vCPUs (AMD EPYC).", "r²SCAN single point (20 atoms, 100 k-points, spin-polarised): 74 s on 16 vCPUs (AMD EPYC).", "Together these used 34 vCPU-minutes."]}}